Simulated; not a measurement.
{"formula": "VSiAs", "space_group": "P4/nmm", "property": "electron–phonon coupling and superconductivity", "method": {"name": "Harmonic phonons and their coupling to the electrons by linear response in r²SCAN, without spin–orbit coupling, and then the isotropic Eliashberg equations, with an assumed μ* of 0.13, the conventional value (arXiv:cond-mat/9604124), which we take at the phonons' root mean square energy", "program": "dft", "known_error": "In our tests on 39 superconductors it gave 0.3 to 5.5 times the measured transition temperature, and typically 1.3 times, on 20 its λ was typically 1.5 times the value inferred from experiment, and a few metals that hardly superconduct, or don't, got transitions of up to 12 K."}, "notes": ["The mesh of phonons stands for a supercell 12 Å wide. The electrons' smearing of 0.4 eV, with which the phonons were calculated, can hide a weak charge-density wave. For the sums over the Fermi surface, the phonons and their coupling were interpolated onto a much denser mesh.", "A transition temperature of zero means that none was found down to 0.1 K."], "values": {"electron_phonon_coupling_lambda": 0.1, "lambda_by_the_element_that_moves": {"V": 0.04, "Si": 0.02, "As": 0.04}, "three_lowest_branches_share_of_lambda_percent": 17, "most_strongly_coupled_share_of_the_zone_that_gives_half_of_lambda_percent": 10, "superconducting_temperature_K": 0.0, "superconducting_temperature_at_other_mu_star_K": {"0.10": 0, "0.16": 0}, "superconducting_temperature_anisotropic_K": 0.0, "sommerfeld_coefficient_with_phonon_enhancement_mJ_per_K2_per_mol_of_formula_units": 1.2, "states_of_both_spins_at_fermi_level_per_eV_per_atom": 0.16, "plasma_energy_eV": 1.9, "root_mean_square_fermi_speed_1e6_m_per_s": 0.36, "coupling_weighted_logarithmic_mean_phonon_energy_meV": 24, "coupling_weighted_root_mean_square_phonon_energy_meV": 30, "lambda_times_mean_square_phonon_energy_meV2": 89, "phonon_energy_below_which_half_of_lambda_lies_meV": 24, "highest_phonon_energy_meV": 67}, "structure": {"origin_choice": 2, "cell": {"a": 3.389, "c": 7.442}, "sites": [["V", "2c", 0.25, 0.25, 0.2529], ["Si", "2a", 0.75, 0.25, 0], ["As", "2c", 0.25, 0.25, 0.6149]], "relaxed_in": "r²SCAN", "starting_structure": "a calculated one, made by putting other elements into a structure from the Materials Project or the Crystallography Open Database and relaxing it with the learned potential PET-OMat"}, "ground_state": {"method": "r²SCAN", "program": "dft", "energy_above_hull_meV_per_atom": 16, "magnetic_order": "none"}, "notes_on_the_results": {"notes": ["With an eighth of the points on the mesh for the Fermi surface, λ comes out 1% lower. The full mesh's density of states is within 3% of the converged one. The phonons' own mesh wasn't refined. At q = (0, 0, 0.5), q = (0.5, 0, 0.5) and q = (0.5, 0.5, 0.5) in the reciprocal axes of the cell that is given, where a distortion would double the primitive cell, the phonons are merely interpolated, so an instability there could be missed."]}, "run_times": {"this_property": ["r²SCAN single point, 2 runs (6 atoms): 5 s (100 k-points) and 10 s (1,024 k-points) on 4 vCPUs (Intel Xeon).", "r²SCAN relaxation (6 atoms, 432 k-points, 4 steps): 13 s on 4 vCPUs (Intel Xeon).", "r²SCAN DFPT electron–phonon coupling with its ground state, Boltzmann resistivity and Eliashberg equations (6 atoms, 432 k-points, 16-point q-mesh, 8,192-point fine k- and q-mesh): 35 min on 16 vCPUs (Intel Xeon).", "Together these used 9.4 vCPU-hours."]}}